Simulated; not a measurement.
{"formula": "Zr2Ti3Bi2", "space_group": "C2/m", "property": "plasma frequency and Fermi velocity", "method": {"name": "r²SCAN", "program": "The DFT code and BoltzTraP2 26.3.1", "known_error": "In our tests on 28 metals, its plasma frequencies missed the measured ones by 13% in the median and were mostly too high, most of all in the magnets Fe and FeSn, at 1.7 and 2.6 times the measured."}, "notes": ["BoltzTraP2 interpolated the bands from 9109 irreducible k-points. The sums over the Fermi surface are at 300 K, without spin–orbit coupling, averaged over magnetic domains. The plasma frequency is Drude's, unscreened. All electrons are taken to have one mean free path λ, which isn't calculated. Correlations that make electrons heavier are left out.", "These are the figures of the magnetic order that is given, and can change much with that order.", "The remaining notes are on the crystal's structure and ground state.", "r²SCAN can give a metal moments that are too large, or that the real one lacks, and can choose the wrong order."], "caution": "The crystal's structure or ground state is in some doubt; see the notes after the results.", "structure": {"cell": {"a": 10.845, "b": 3.914, "c": 7.545, "beta": 107.75}, "sites": [["Zr", "4i", 0.4091, 0, 0.2645], ["Ti", "2a", 0, 0, 0], ["Ti", "4i", 0.1227, 0, 0.4416], ["Bi", "4i", 0.3171, 0, 0.8098]], "relaxed_in": "r²SCAN", "starting_structure": "a calculated one from the Alexandria database"}, "values": {"plasma_frequency_eV": 1.37, "rms_fermi_velocity_1e5_m_per_s": 1.99, "resistivity_times_mean_free_path_1e-16_ohm_m2": 55.9, "lowest_plasma_frequency_eV": 1.28, "highest_plasma_frequency_eV": 1.52, "resistivity_times_mean_free_path_along_best_axis_1e-16_ohm_m2": 45.6, "resistivity_times_mean_free_path_along_worst_axis_1e-16_ohm_m2": 64.3}, "ground_state": {"method": "r²SCAN", "program": "dft", "energy_above_hull_meV_per_atom": 78, "magnetic_order": "antiferromagnetic"}, "notes_on_the_results": {"notes": ["The plasma frequency is 1.52 eV at 4° from c, 1.30 along b and 1.28 at 4° from the normal to the bc plane, with a root mean square of 1.37. On their own k-mesh, these sums have 0.40 states per eV and atom at the Fermi level.", "The resistivity times λ is 45.6 × 10⁻¹⁶ Ω m² at 9° from the normal to the ab plane, 61.8 along b and 64.3 at 9° from a, with a harmonic mean of 55.9.", "The remaining notes are on the crystal's structure and ground state.", "In its magnetic order, a distortion shifts atoms by up to 0.02 Å, which is averaged out in the structure that is given."]}, "run_times": {"this_property": ["r²SCAN single point with band energies, 26 runs (14 atoms, 336 k-points, spin-polarised): from 65 s to 4.2 min (both of those: bands at 626 k-points) on 16 vCPUs, summing to 64 min.", "BoltzTraP2, band interpolation and Boltzmann transport, 4 runs (14 atoms): from 7 s (14 bands, 402 irreducible k-points) to 64 s (14 bands, 3,129 irreducible k-points) on 4 vCPUs (Intel Xeon), summing to 87 s.", "BoltzTraP2, band interpolation and Boltzmann transport (14 atoms, 14 bands, 9,109 irreducible k-points): 3.0 min on 32 vCPUs (AMD EPYC).", "Together these used 19 vCPU-hours."]}}